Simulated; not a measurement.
{"formula": "ZnNiSnO4", "space_group": "Imma", "property": "relaxed structure and formation energy", "method": {"name": "r²SCAN+U (U = 2.4 eV on Ni)", "program": "dft", "known_error": "On oxides and halides with a U in our tests, it missed measured formation enthalpies by 0.03 eV per atom and volumes by 1% on average. Its competing phases and elements may have used any of our builds. Put on one zero, their energies agreed within 0.13 meV per atom in nine of ten, but about one magnetic run in fifty ended in another state."}, "notes": ["A learned potential took the relaxation's first steps, and DFT finished it. No distortion of lower symmetry was looked for, except any that an order of spins or orbitals brings, so the crystal may be unstable against one.", "The values with spin–orbit coupling rest on a further run, with no atom moved and the spins started along c. All the others leave it out.", "The hull is built from a list of measured and predicted phases of these elements, in the same method. Most of those were relaxed by a learned potential and then loosely by DFT, which in a few left the potential's cell as it was.", "The energies of the metals with a U, and of O₂, F₂ and Cl₂, each have a shift that is fitted to measured formation enthalpies.", "A label such as O1 counts that element's sites, in the structure's order.", "The formation energy is relative to hcp Zn, Ni's fitted energy, grey Sn and O₂'s fitted energy.", "Its gap is called direct or indirect in the zone of the magnetic cell, which is twice as large as the crystal's primitive cell and folds its bands.", "In our tests on oxides of divalent Mn or Ni, the gap in r²SCAN with a U was mostly too narrow, by up to 1.8 eV.", "r²SCAN+U can choose the wrong magnetic order, or give one to a crystal that really has none."], "values": {"formation_energy_eV_per_atom": -1.696, "energy_above_hull_meV_per_atom": 7, "band_gap_eV": 1.56, "gap_is_direct": true, "least_direct_gap_eV": 1.56, "density_g_per_cm3": 6.39, "volume_Å3_per_atom": 11.38, "magnetic_order": "antiferromagnetic", "kind_of_order_is_decided_in_this_method": true, "net_moment_μB_per_formula_unit": 0.0, "formation_energy_with_spin_orbit_eV_per_atom": -1.693, "band_gap_with_spin_orbit_eV": 1.56, "dimensions_of_bonding": 3, "is_polar": false, "nearest_neighbours_Å": {"Zn–O": 1.98, "Sn–O": 2.03, "Ni–O": 2.08}, "neighbours": {"Zn": "4 O (2 at 1.98 and 2 at 2.01 Å) [ZnO₄ tetrahedron, angles 105 to 115°]", "Ni": "6 O (4 at 2.08 and 2 at 2.11 Å) [NiO₆ octahedron, angles 85 to 95°]", "Sn": "6 O (2 at 2.03 and 4 at 2.09 Å) [SnO₆ octahedron, angles 84 to 96°]", "O1": "1 Zn at 1.98 Å, 1 Sn at 2.03 Å and 2 Ni at 2.08 Å", "O2": "1 Zn at 2.01 Å, 2 Sn at 2.09 Å and 1 Ni at 2.11 Å"}, "shortest_distances_of_other_pairs_Å": {"Ni–Ni": 2.99, "Ni–Sn": 3.04, "Sn–Sn": 3.11, "Zn–Sn": 3.46, "Zn–Zn": 3.55, "Zn–Ni": 3.58}, "lowest_mixture_of_other_formulas": [{"formula": "SnO2", "space_group": "P4_2/mnm", "share_of_atoms": 0.429, "formation_energy_eV_per_atom": -1.968, "structure_is_from": "the Materials Project"}, {"formula": "NiO", "space_group": "Fm-3m", "share_of_atoms": 0.286, "formation_energy_eV_per_atom": -1.234, "structure_is_from": "the Materials Project"}, {"formula": "ZnO", "space_group": "P6_3mc", "share_of_atoms": 0.286, "formation_energy_eV_per_atom": -1.71, "structure_is_from": "the Materials Project"}], "energy_above_that_mixture_meV_per_atom": -12}, "structure": {"cell": {"a": 5.98, "b": 6.229, "c": 8.556}, "sites": [["Zn", "4e", 0, 0.25, 0.6385], ["Ni", "4c", 0.25, 0.25, 0.25], ["Sn", "4a", 0, 0, 0], ["O", "8h", 0, 0.0183, 0.2373], ["O", "8i", 0.2336, 0.25, 0.0042]], "relaxed_in": "r²SCAN+U (U = 2.4 eV on Ni)", "before_relaxation": {"source": "a calculated one from the Alexandria database", "space_group": "Imma", "cell": {"a": 6.063, "b": 6.305, "c": 8.661}, "sites": [["Zn", "4e", 0, 0.25, 0.6394], ["Ni", "4c", 0.25, 0.25, 0.25], ["Sn", "4a", 0, 0, 0], ["O", "8h", 0, 0.0199, 0.2375], ["O", "8i", 0.2341, 0.25, 0.0048]]}}, "notes_on_the_results": {"notes": ["Through its 4 O, Zn shares corners with 6 Ni and 6 Sn. Through its 6 O, Ni shares edges with 2 Ni and 4 Sn, and corners with 6 Zn. Through its 6 O, Sn shares edges with 4 Ni and 2 Sn, and corners with 6 Zn.", "The crystal lies 7 meV per atom above another structure of this formula, one built by analogy with a form of ZnNiGeO₄, in space group P4_122. That structure has a formation energy of −1.703 eV per atom and 11.4 Å³ per atom, and is listed with 28 atoms in its primitive cell. On its own mesh of k-points, that structure's gap is 1.8 eV in r²SCAN+U (a full calculation may find another magnetic order, and a gap that differs by about 1 eV).", "The relaxed crystal is itself among the listed phases, one from Alexandria.", "Occupations of the d shells' natural orbitals, out of 1 for each spin, with U = 2.4 eV on Ni: Ni, majority 1.00 × 5 and minority 1.00 × 3, 0.15, 0.14."]}, "run_times": {"relaxation_and_ground_state": ["The learned potential PET-OMat, first guess at the structure, which DFT may not use (14 atoms): 9 s on 4 vCPUs (Intel Xeon).", "r²SCAN+U single point, 12 runs: from 5 s (14 atoms, 48 k-points, light settings) to 76 s (28 atoms, 144 k-points, spin-polarised) on 4 vCPUs, summing to 3.4 min.", "r²SCAN+U single point, 2 runs (spin-polarised): 6 s (28 atoms, 32 k-points, light settings) and 30 s (14 atoms, 288 k-points) on 16 vCPUs (AMD EPYC).", "r²SCAN+U relaxation (14 atoms, 4×4×4 k-mesh, spin-polarised, 6 steps): 9 s on 16 vCPUs (AMD EPYC).", "r²SCAN+U single point with band energies, 3 runs (28 atoms, spin-polarised): from 13 s (144 k-points, bands at 4 k-points) to 25 s (144 k-points, bands at 72 k-points) on 16 vCPUs (AMD EPYC), summing to 51 s.", "r²SCAN+U+SOC single point with band energies (28 atoms, 24 k-points, bands at 12 k-points): 2.1 min on 16 vCPUs (AMD EPYC).", "Together these used 73 vCPU-minutes."]}}